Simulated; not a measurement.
{"formula": "BaPdP2O7", "space_group": "Pnma", "property": "spin–orbit splittings at the band edges", "method": {"name": "r²SCAN with spin–orbit coupling", "program": "dft", "known_error": "In our tests on 11 semiconductors with no atom heavier than tellurium, r²SCAN's split-off energies were typically 5% under the measured ones (in Carrier and Wei, arXiv:cond-mat/0403409), while its gaps are usually too narrow, and its spin splittings have had only one test against measurement (Sakano et al., arXiv:1205.3005)."}, "notes": ["The bands, and so the gap, were made self-consistent with spin–orbit coupling, with no atom moved.", "The crystal has an inversion, which with time reversal keeps every level twofold, so no band's spins are split.", "Coordinates of k are in the reciprocal axes of the conventional cell.", "The remaining notes are on the crystal's structure and ground state.", "In our tests on compounds of Rh, Ir, Pd, Pt or Au with oxygen or a halogen, the gap in r²SCAN was typically 30 to 50% narrower than HSE06's, which may itself be too wide."], "values": {"r²SCAN_gap_without_the_coupling_eV": 1.11, "r²SCAN_gap_with_the_coupling_eV": 1.11, "valence_top_at": "Γ", "conduction_bottom_at": "near k = (0.17, 0, 0.46)", "valence_spin_splitting_meV": 0, "valence_spin_splitting_coefficient_α_eV_Å": 0, "conduction_spin_splitting_meV": 0, "conduction_spin_splitting_coefficient_α_eV_Å": 0}, "structure": {"cell": {"a": 13.947, "b": 6.101, "c": 7.549}, "sites": [["Ba", "4c", 0.2389, 0.25, 0.2503], ["Pd", "4a", 0, 0, 0], ["P", "4c", 0.1196, 0.25, 0.7245], ["P", "4c", 0.416, 0.25, 0.817], ["O", "4c", 0.024, 0.25, 0.6046], ["O", "4c", 0.2047, 0.25, 0.6049], ["O", "4c", 0.3452, 0.25, 0.9639], ["O", "8d", 0.0913, 0.5398, 0.2043], ["O", "8d", 0.1161, 0.0419, 0.841]], "relaxed_in": "r²SCAN", "starting_structure": "a calculated one from the Materials Project"}, "ground_state": {"method": "r²SCAN", "program": "dft", "energy_above_hull_meV_per_atom": 0, "magnetic_order": "none"}, "notes_on_the_results": {"notes": ["Without the coupling, neither edge is a threefold level that lies clear of the other bands, so no split-off energy is given."]}, "run_times": {"this_property": ["r²SCAN+SOC single point with band energies (44 atoms, 18 k-points, with a search for the band edges over many further k-points): 49 s on 16 vCPUs (AMD EPYC)."]}}